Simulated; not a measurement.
{"formula": "Hg3Ta2(SO4)F10", "space_group": "Fdd2", "property": "orbital make-up of the electronic states", "method": {"name": "r²SCAN+rVV10, with Löwdin's projections of the states", "program": "our DFT code", "known_error": "In our tests on 61 crystals, our DFT code and VASP agreed within 0.05 eV on a centre and 1 point on a share nine times in ten, but another choice of orbitals often changes a share by 10 to 60% of itself, and typically moves a centre by 0.1 eV, or by 0.3 for an early metal's d and 0.7 for a metal's p."}, "notes": ["Our DFT code projects the states on free atoms' orbitals, made orthogonal by Löwdin's method, and our own script averages over energy, so counts and shares are approximate.", "A shell's centre is the mean energy of the middle 80% of its filled states, over all its element's atoms, and its marks are the means around their 10% and 90% points. Its count includes its share of the bonds, so a formally empty shell has one too.", "What a shell has below the lowest energy that is counted, as in the 2s bands of N, O and F, is left out, so its count can be short.", "Energies are from the valence-band top, and states are counted down to −12 eV, or −17 for Hg 5d. A shell may have gaps between its marks, so its centre is a mean and needn't be a level. Weight in a distant band can pull a mark far out, and the centre too.", "The shares of the highest filled and the lowest empty state are means over any states that are degenerate with them. Those within 0.3 eV can differ, since a flatter band nearby can outweigh that state.", "These states are calculated without spin–orbit coupling, which would split Hg 5d and Ta 5d.", "The remaining notes are on the crystal's structure and ground state.", "In a wide-gap oxide of Ti, V, Nb, Ta, Mo or W, the gap in r²SCAN+rVV10 is typically 0 to 15% below the measured edge of absorption, by our tests."], "caution": "Some of these results are doubtful; see the notes after them.", "structure": {"cell": {"a": 15.735, "b": 18.003, "c": 8.791}, "sites": [["Hg", "8a", 0, 0, 0], ["Hg", "16b", 0.1142, 0.1003, 0.9604], ["Ta", "16b", 0.0579, 0.3047, 0.7286], ["S", "8a", 0, 0, 0.5848], ["O", "16b", 0.041, 0.4444, 0.1801], ["O", "16b", 0.0628, 0.0365, 0.4807], ["F", "16b", 0.0446, 0.1995, 0.7323], ["F", "16b", 0.0607, 0.1848, 0.2272], ["F", "16b", 0.064, 0.3045, 0.9449], ["F", "16b", 0.0666, 0.3072, 0.5145], ["F", "16b", 0.0748, 0.4088, 0.7337]], "relaxed_in": "r²SCAN+rVV10", "starting_structure": "a calculated one from the Materials Project"}, "values": {"filled_shells": {"Hg 5d": {"electrons_per_atom": 9.9, "centre_eV": -4.78, "lower_mark_eV": -6.1, "upper_mark_eV": -3.6}, "Ta 5d": {"electrons_per_atom": 2.1, "centre_eV": -5.78, "lower_mark_eV": -7.1, "upper_mark_eV": -4.7}, "S 3p": {"electrons_per_atom": 1.2, "centre_eV": -7.56, "lower_mark_eV": -8.5, "upper_mark_eV": -4.2}, "O 2p": {"electrons_per_atom": 4.9, "centre_eV": -4.28, "lower_mark_eV": -8.7, "upper_mark_eV": -1.7}, "F 2p": {"electrons_per_atom": 5.5, "centre_eV": -4.38, "lower_mark_eV": -6.1, "upper_mark_eV": -3.3}}, "shares_within_0.3_eV_of_the_valence_band_top_percent": {"O 2p": 7, "F 2p": 7, "Ta 5d": 1, "Hg 5d": 1, "the rest": 85}, "shares_within_0.3_eV_of_the_conduction_band_bottom_percent": {"Ta 5d": 9, "Hg 5d": 4, "F 2p": 3, "O 2p": 2, "S 3p": 2, "the rest": 81}, "shares_of_the_highest_filled_state_percent": {"O 2p": 11, "F 2p": 6, "Ta 5d": 1, "the rest": 81}, "shares_of_the_lowest_empty_state_percent": {"Ta 5d": 9, "Hg 5d": 4, "F 2p": 3, "S 3p": 1, "O 2p": 1, "the rest": 82}}, "ground_state": {"method": "r²SCAN+rVV10", "program": "our DFT code", "energy_above_hull_meV_per_atom": 0, "magnetic_order": "none"}, "notes_on_the_results": {"notes": ["The rest of the states lies in shells that aren't named, such as most elements' outer s, or in no orbital, as between the atoms. At the valence-band top and conduction-band bottom it is so large that the named shells are a poor description. Most metals' empty p shells aren't projected on, so their neighbours' counts and shares take in part of that weight."]}, "run_times": {"this_property": ["Our DFT code, r²SCAN+rVV10 single point with density of states (40 atoms, 4×4×4 k-mesh, 8×8×8 k-mesh for the density of states): 4.1 min on 16 vCPUs (AMD EPYC)."]}}